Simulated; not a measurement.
{"formula": "BaV6O11", "space_group": "P6_3/mmc", "property": "a calculation that gave no result", "of": "the elastic constants, and the bulk, shear and Young's moduli, in a hybrid", "method": {"name": "small strains in a hybrid, starting from the crystal as relaxed in r²SCAN0", "program": "dft", "in_general": "The crystal is strained slightly along each independent direction, in the hybrid that relaxed it and its own magnetic order. Each cell's atoms are relaxed on a coarse k-mesh, and r²SCAN's change of stress on a fine one corrects for that, except in a magnetic or correlated insulator, or where a strain nearly closes r²SCAN's gap. The moduli are Hill's means at 0 K. The DFT code relaxes the crystal and each strained cell's atoms, and gives the stresses. Our own scripts combine them and fit the constants."}, "notes": ["Its times may leave out other runs that it had begun."], "structure": {"cell": {"a": 5.822, "c": 13.241}, "sites": [["Ba", "2c", "1/3", "2/3", 0.25], ["V", "2d", "1/3", "2/3", 0.75], ["V", "4e", 0, 0, 0.1467], ["V", "6g", 0.5, 0, 0], ["O", "4f", "1/3", "2/3", 0.5832], ["O", "6h", 0.8512, 0.7024, 0.25], ["O", "12k", 0.1754, 0.3508, 0.0763]], "relaxed_in": "r²SCAN0", "starting_structure": "a calculated one from the Materials Project"}, "notes_on_the_results": {"notes": ["The electrons did not reach self-consistency."]}, "run_times": {"this_calculation": ["r²SCAN0 relaxation in a fixed cell for the elastic constants, with its SCF unconverged, 7 runs (36 atoms, 30 k-points, spin-polarised): 2.6 to 5.0 min each on 32 vCPUs, summing to 26 min."]}}